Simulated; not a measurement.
{"what": "The least recoil energy that knocks N off a surface, as in sputtering and in the ion step of plasma atomic layer etching", "surface": "AlN(10-10), with one F on each top Al and one H on each top N", "kick": "It's given to the N atom, along the outward normal.", "series": "Other records change the material, its ending, the modifier, its coverage, the kicked atoms or the angle.", "method": "Born–Oppenheimer molecular dynamics in plane-wave PAW DFT, with r²SCAN in VASP, a cutoff of 400 eV and no dipole correction. It has Γ alone, Gaussian smearing of 0.08 eV, whose free energy it follows, and the PAW files Al, F, H and N.", "search": "The kicked atoms are given one common velocity, and the rest start still, at 0 K. Velocity Verlet moves them on VASP's forces, with no thermostat and a time step that keeps each move under about 0.1 Å. As bonds stretch, the electrons are solved again from spin-polarised starts, and a lower state is taken. A trial near the threshold then goes back to about where that state became the lower. The energy that it still gains is added to the outward motion of the kicked atoms and their ligands. A trial ends once the leading atom has turned back, or has come clear, with whatever it carries, by 2.5 Å more than the covalent radii's sum and at least 4 Å, or by 0.8 Å less once it's over the whole slab and pulled by under 0.2 eV/Å. One that does neither in 1.6 ps or 700 steps, or that nears the slab's next image, counts as not leaving. One that is clear counts as leaving if it has energy to spare. That is its kinetic energy along the normal, less the binding that remains and the numerical drift of the total energy, of which a hot molecule, or one with atoms that weren't kicked, is charged only its rise's share. The binding comes from the slab and the fragment calculated apart, each neutral and as it stands. Kicks are tried until one that takes it off and one that doesn't lie within 6%. That assumes that a stronger kick never does less, which can fail where the atom runs into others or can take them with it. Where that seemed likely, a weaker kick was tried too.", "limits": "This is one site and one direction, and counts only the first flight. What leaves is taken to be neutral, and the electrons stay in their lowest state that was found. Their total spin is free to change, which a real flight may be too quick for, and would then cost more. There are no vibrations, which would spread the threshold, and no spin–orbit coupling, which would lower it for a heavy open-shell atom. It isn't the ion energy at which sputtering begins, since an ion passes on only part of its energy, and that has to be turned outwards.", "check_against_measurements": "Three thresholds in r²SCAN were checked against electron-beam damage. A threshold's largest part is the energy to free an atom, which was checked by 24 elements' cohesive energies, without zero-point or spin–orbit terms. In r²SCAN those are a mean of 0.36 eV (6%) off, and the differences between elements 0.51 eV (25%), of which 94% have the right sign. The three thresholds meet the marks that were set beforehand, and those differences miss theirs, of 20%. Neither check has a surface of this sort, so it's unchecked.", "slab": "Al₄₈F₁₂H₁₂N₄₈, over 93 Å². The slab was cut from the bulk crystal, with 4 bilayers and the same ending on its back. That and the lowest 2 bilayers are held. The best arrangements from annealing with the learned potential PET-MAD-S were at most 0.01 eV lower in DFT. Its lattice is r²SCAN+rVV10's, from our DFT code. Its free atoms were relaxed in r²SCAN in VASP, to a largest force of 0.04 eV/Å.", "threshold_in_r²SCAN": {"eV": 18.7, "between_eV": [18.62, 19.64], "found": "where the spare energy vanishes, by interpolation", "the_N_leaves_just_above_it_as": "N", "ratio_to_the_frozen_removal_energy": 1.59}, "the_kicked_atoms": {"about": "In r²SCAN, before the kick. Bonds are judged by distance, up to 1.25 times the covalent radii's sum, but none is counted between a compound's cations, and only one for an H on a non-metal. Bader's charges scatter by about 0.1 e between like atoms.", "kicked_mass_Da": 14.0, "depth_of_the_N_under_the_highest_atom_Å": 2.47, "bonds_to_the_rest_Å": {"N–Al": [1.88, 1.88, 1.89, 1.89]}, "in_the_way": "Going straight, a kicked N would pass 1.65 Å from Al 89. They're 1.89 Å apart at rest, and their covalent radii sum to 1.92. So it probably has to squeeze past, and the threshold may not be a measure of its bonds alone.", "Bader_charges_e": {"the_kicked_N": -2.39, "mean_of_the_atoms_that_hold_it": {"Al": 2.41}}, "the_slab's_gap_on_these_k_points_eV": 5.3}, "frozen_removal_energy": {"about": "The energy to take the kicked atoms far away with every atom frozen, theirs and the slab's, as single points on the r²SCAN structure. The slab and the free atoms are each neutral, and each the lowest that a few starting spins led to. The other methods start from r²SCAN's electronic states, and only rVV10 has long-range dispersion. Nothing relaxes, so it's more than a desorption energy.", "eV": {"r²SCAN": 11.78, "r²SCAN+rVV10": 11.87, "PBEsol": 11.81, "RPBE": 10.91, "HSE06": 11.6}, "the_methods": "agree that it costs energy", "spread_eV": 0.96, "spread_%_of_r²SCAN's": 8.1, "moments_in_r²SCAN_μB": {"free N": 3, "the slab that is left": 1.0}}, "trials_in_r²SCAN": [{"kick_eV": 16.79, "outcome": "the N turned back", "after_fs": 86, "steps_calculated": 75, "highest_rise_Å": 2.75, "gained_by_changes_of_spin_state_eV": 0.83, "drift_of_the_total_energy_%_of_the_kick": 0.7}, {"kick_eV": 18.62, "outcome": "N comes clear, but would fall back", "after_fs": 142, "steps_calculated": 110, "highest_rise_Å": 4.72, "kinetic_energy_along_the_normal_eV": 0.06, "binding_that_remains_eV": 0.06, "spare_eV": -0.21, "gained_by_changes_of_spin_state_eV": 0.45, "drift_of_the_total_energy_%_of_the_kick": 1.1}, {"kick_eV": 19.64, "outcome": "N leaves", "after_fs": 57, "steps_calculated": 58, "highest_rise_Å": 4.63, "kinetic_energy_along_the_normal_eV": 2.18, "binding_that_remains_eV": 0.13, "spare_eV": 2.13, "gained_by_changes_of_spin_state_eV": 1.25, "drift_of_the_total_energy_%_of_the_kick": -0.4}, {"kick_eV": 20.99, "outcome": "N leaves", "after_fs": 44, "steps_calculated": 54, "highest_rise_Å": 4.46, "kinetic_energy_along_the_normal_eV": 4.37, "binding_that_remains_eV": 0.12, "spare_eV": 4.13, "gained_by_changes_of_spin_state_eV": 1.4, "drift_of_the_total_energy_%_of_the_kick": 0.6}], "least_energy_of_a_particle_that_could_give_the_kick": {"about": "By the kinematics of one elastic head-on collision, from the r²SCAN threshold. They hold only for one direct hit from behind the atom, as by an electron that has crossed a thin foil, and aren't thresholds for a plasma's ions.", "an_ion_eV": {"He": 27.1, "Ne": 19.3, "Ar": 24.3, "Kr": 38.1, "Xe": 53.7}, "an_electron_keV": 108.0}, "tests_of_the_method": {"The frozen removal energy in r²SCAN on a shifted 2×2 mesh": {"eV": 11.81, "difference_eV": 0.03, "difference_%": 0.3}}, "structure": {"about": "In Å, with atoms counted from 0.", "cell": [[10.556, 0.0, 0.0], [-4.685, 8.773, 0.0], [0.0, 0.0, 26.1]], "symbols": ["Al", "Al", "Al", "Al", "Al", "Al", "N", "N", "N", "N", "N", "N", "Al", "Al", "Al", "Al", "Al", "Al", "N", "N", "N", "N", "N", "N", "Al", "Al", "Al", "Al", "Al", "Al", "N", "N", "N", "N", "N", "N", "Al", "Al", "Al", "Al", "Al", "Al", "N", "N", "N", "N", "N", "N", "Al", "Al", "Al", "Al", "Al", "Al", "N", "N", "N", "N", "N", "N", "Al", "Al", "Al", "Al", "Al", "Al", "N", "N", "N", "N", "N", "N", "Al", "Al", "Al", "Al", "Al", "Al", "N", "N", "N", "N", "N", "N", "Al", "Al", "Al", "Al", "Al", "Al", "N", "N", "N", "N", "N", "N", "F", "F", "F", "F", "F", "F", "H", "H", "H", "H", "H", "H", "F", "F", "F", "F", "F", "F", "H", "H", "H", "H", "H", "H"], "positions": [[4.118, 2.172, 3.552], [1.775, 6.559, 3.552], [6.856, 3.635, 3.552], [4.513, 8.021, 3.552], [-0.962, 5.097, 3.552], [1.38, 0.71, 3.552], [3.226, 3.841, 3.597], [0.884, 8.228, 3.597], [5.964, 5.304, 3.597], [8.307, 0.917, 3.597], [-1.854, 6.766, 3.597], [0.489, 2.379, 3.597], [4.294, 5.137, 4.45], [6.636, 0.751, 4.45], [-3.524, 6.599, 4.45], [-1.182, 2.213, 4.45], [-0.787, 8.061, 4.45], [1.556, 3.675, 4.45], [3.41, 6.792, 4.467], [5.753, 2.406, 4.467], [-4.408, 8.254, 4.467], [-2.066, 3.868, 4.467], [3.015, 0.944, 4.467], [0.672, 5.33, 4.467], [5.476, 2.924, 6.25], [3.133, 7.311, 6.25], [-2.342, 4.386, 6.25], [0.0, 0.0, 6.25], [0.395, 5.848, 6.25], [2.738, 1.462, 6.25], [4.581, 4.6, 6.236], [6.924, 0.213, 6.236], [-3.237, 6.062, 6.236], [-0.894, 1.675, 6.236], [-0.5, 7.524, 6.236], [1.843, 3.137, 6.236], [5.673, 5.849, 7.14], [8.015, 1.463, 7.14], [-2.146, 7.312, 7.14], [0.197, 2.925, 7.14], [5.278, 0.001, 7.14], [2.935, 4.387, 7.14], [4.778, 7.524, 7.15], [7.121, 3.137, 7.151], [1.646, 0.213, 7.15], [-0.697, 4.6, 7.15], [4.383, 1.675, 7.15], [2.041, 6.062, 7.15], [6.844, 3.656, 8.94], [4.501, 8.042, 8.94], [-0.974, 5.118, 8.94], [1.369, 0.732, 8.94], [1.764, 6.58, 8.94], [4.107, 2.194, 8.94], [5.95, 5.33, 8.929], [8.293, 0.944, 8.929], [-1.868, 6.792, 8.929], [0.475, 2.406, 8.929], [0.87, 8.254, 8.929], [3.213, 3.868, 8.929], [-3.514, 6.579, 9.829], [-1.171, 2.193, 9.829], [-0.776, 8.041, 9.829], [1.567, 3.655, 9.829], [6.647, 0.731, 9.829], [4.305, 5.118, 9.829], [-4.408, 8.254, 9.843], [-2.065, 3.868, 9.844], [3.015, 0.944, 9.843], [0.672, 5.33, 9.844], [5.753, 2.406, 9.843], [3.41, 6.792, 9.844], [-2.352, 4.405, 11.63], [-0.011, 0.018, 11.629], [0.386, 5.867, 11.629], [2.728, 1.481, 11.629], [3.123, 7.329, 11.63], [5.466, 2.943, 11.628], [-3.236, 6.06, 11.612], [-0.894, 1.674, 11.612], [-0.498, 7.522, 11.612], [1.844, 3.136, 11.612], [6.924, 0.212, 11.612], [4.582, 4.598, 11.612], [-2.134, 7.29, 12.523], [0.209, 2.903, 12.524], [0.604, 8.753, 12.524], [2.947, 4.366, 12.525], [8.027, 1.442, 12.524], [5.684, 5.828, 12.524], [1.661, 0.184, 12.479], [-0.681, 4.571, 12.481], [4.399, 1.647, 12.48], [2.056, 6.033, 12.482], [7.136, 3.109, 12.481], [4.794, 7.495, 12.481], [-1.851, 6.76, 14.078], [0.493, 2.373, 14.078], [0.886, 8.224, 14.079], [3.23, 3.835, 14.079], [8.311, 0.912, 14.079], [5.967, 5.299, 14.079], [1.489, 0.505, 13.443], [-0.85, 4.892, 13.445], [4.229, 1.97, 13.443], [1.884, 6.354, 13.445], [6.963, 3.43, 13.444], [4.622, 7.816, 13.444], [4.399, 1.645, 2.0], [2.057, 6.031, 2.0], [7.137, 3.107, 2.0], [4.794, 7.494, 2.0], [-0.681, 4.57, 2.0], [1.662, 0.183, 2.0], [3.056, 4.161, 2.636], [0.713, 8.548, 2.637], [5.794, 5.623, 2.637], [8.136, 1.237, 2.637], [-2.025, 7.085, 2.637], [0.318, 2.699, 2.636]], "held_atoms": [0, 1, 2, 3, 4, 5, 6, 7, 8, 9, 10, 11, 12, 13, 14, 15, 16, 17, 18, 19, 20, 21, 22, 23, 24, 25, 26, 27, 28, 29, 30, 31, 32, 33, 34, 35, 36, 37, 38, 39, 40, 41, 42, 43, 44, 45, 46, 47, 108, 109, 110, 111, 112, 113, 114, 115, 116, 117, 118, 119], "kicked_atoms": [78], "direction_of_the_kick": [0, 0, 1], "moves_of_over_0.2_Å_by_the_end_of_the_trial_at_19.64_eV": {"Al 72": [-0.13, 0.23, 0.2], "N 78": [0.52, -0.97, 4.63], "Al 84": [0.17, 0.01, 0.7], "Al 89": [-0.1, -0.14, 0.7], "F 96": [0.98, 0.92, 0.25], "F 98": [0.27, 0.09, -0.01], "F 99": [-0.22, -0.17, -0.01], "F 101": [-1.31, -0.3, 0.25]}}, "run_times": ["r²SCAN relaxation in VASP (120 atoms): 447 s on 32 vCPUs (AMD EPYC).", "single point in VASP (r²SCAN), 7 runs (119 to 120 atoms): 47 to 507 s each on 32 vCPUs (AMD EPYC, Intel Xeon).", "single points of a free atom or molecule in VASP, in several spin states (r²SCAN) (1 atoms): 18 s on 16 vCPUs (AMD EPYC).", "a leg of a r²SCAN trajectory in VASP, 7 runs (120 atoms): 537 to 4,705 s each on 32 vCPUs (AMD EPYC).", "single points in VASP (r²SCAN, r²SCAN+rVV10, PBEsol, RPBE), 2 runs (119 to 120 atoms): 142 to 315 s each on 32 vCPUs (AMD EPYC, Intel Xeon).", "single points of a free atom or molecule in VASP, in several spin states (r²SCAN, r²SCAN+rVV10, PBEsol, RPBE) (1 atoms): 28 s on 16 vCPUs (AMD EPYC).", "r²SCAN single point in VASP, with Bader's charges by critic2 (120 atoms): 188 s on 32 vCPUs (Intel Xeon).", "single points in VASP (r²SCAN, HSE06), 2 runs (119 to 120 atoms): 394 to 840 s each on 32 vCPUs (AMD EPYC).", "single points of a free atom or molecule in VASP, in several spin states (r²SCAN, HSE06) (1 atoms): 52 s on 16 vCPUs (AMD EPYC)."]}